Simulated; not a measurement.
{"formula": "Na3PuV2S6", "space_group": "C2/m", "property": "magnetic ground state among collinear orders", "method": {"name": "r²SCAN", "program": "dft", "known_error": "On compounds of Ce, Yb and the actinides in our tests, it told rightly whether a magnet has a net moment or is an antiferromagnet in 29 of 41, and gave moments to 30 of 43 that have no magnetic order."}, "notes": ["The moments are spins alone, and a site's is that within a sphere whose radius is about 0.4 of its atom's shortest bond.", "A label such as S1 counts that element's sites, in the structure's order.", "The values with spin–orbit coupling rest on a further run, with no atom moved and the spins started along c. All the others leave it out. A small change in an actinide's spin doesn't show that the coupling matters little.", "A partly filled 5f shell has several states in r²SCAN, and a calculation can end in one that is up to 0.1 eV per atom above the lowest, with another gap and another ranking of the magnetic orders.", "The moments on plutonium are the spins alone, without the orbital moment, which opposes the spin and is usually as large or larger. The real moments on plutonium, and their order, may be quite different, or they may vanish. With five 5f electrons plutonium's real moment is about 1 μB at most, and with six it is zero, so a larger spin here doesn't mean a larger real moment.", "r²SCAN puts the filled 5f levels of plutonium too high and the empty ones too low, so the real gap may be much wider than r²SCAN's."], "caution": "Some of these results are doubtful; see the notes after them.", "structure": {"cell": {"a": 6.404, "b": 11.161, "c": 6.942, "beta": 108.21}, "sites": [["Na", "2a", 0, 0, 0], ["Na", "4g", 0, 0.3375, 0], ["Pu", "2d", 0, 0.5, 0.5], ["V", "4h", 0, 0.1663, 0.5], ["S", "4i", 0.2152, 0, 0.7148], ["S", "8j", 0.2504, 0.1791, 0.2873]], "relaxed_in": "r²SCAN", "starting_structure": "a calculated one from the Alexandria database"}, "values": {"magnetic_order": "ferromagnetic", "kind_of_order_is_decided_in_this_method": true, "net_moment_μB_per_formula_unit": 9.0, "magnetisation_T": 0.45, "site_moments_μB": {"Pu": 4.31, "V": 2.03, "S1": -0.08, "S2": -0.09}, "with_spin_orbit": {"sizes_of_spin_moments_μB": {"Pu": 4.08, "V": 2.05}, "net_spin_moment_μB_per_formula_unit": 8.85}, "without_it_on_the_same_k_points": {"sizes_of_spin_moments_μB": {"Pu": 4.32, "V": 2.03}, "net_spin_moment_μB_per_formula_unit": 9.0}, "list_of_orders": [{"order": "parallel spins", "energy_meV_per_magnetic_atom": 0}, {"order": "spins opposed in none of the Pu–V pairs at 3.70 Å, none of the V–V pairs at 3.71 Å, all of the Pu–V pairs at 6.93 Å and all of the V–V pairs at 6.94 Å", "energy_meV_per_magnetic_atom": 1.0}, {"order": "spins opposed in half of the Pu–V pairs at 3.70 Å, 2/3 of the V–V pairs at 3.71 Å, half of the Pu–V pairs at 6.93 Å and 1/4 of the V–V pairs at 6.94 Å", "energy_meV_per_magnetic_atom": 32}, {"order": "spins opposed in all of the Pu–V pairs at 3.70 Å, 2/3 of the V–V pairs at 3.71 Å, none of the Pu–V pairs at 6.93 Å and half of the V–V pairs at 6.94 Å", "energy_meV_per_magnetic_atom": 63}, {"order": "Pu opposed to V (spins opposed in all of the Pu–V pairs at 3.70 Å, none of the V–V pairs at 3.71 Å, all of the Pu–V pairs at 6.93 Å and none of the V–V pairs at 6.94 Å)", "energy_meV_per_magnetic_atom": 105}]}, "ground_state": {"method": "r²SCAN", "program": "dft", "energy_above_hull_meV_per_atom": 3}, "notes_on_the_results": {"notes": ["By their coarse meshes of k-points, the list's energies can be several meV off.", "This is the lowest state found from 15 collinear starts. The list's distances and energies, per Pu or V atom, are from rougher runs with fewer k-points, on the structure relaxed from parallel spins. With the full k-points, and relaxed only where that promised a gain, the best other state lies 1.4 meV per Pu or V atom higher. The list leaves out further states, from +33 up."]}}